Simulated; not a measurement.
{"formula": "Nb4GaC2", "space_group": "R-3m", "property": "electric field gradients and quadrupole couplings", "method": {"name": "r²SCAN", "program": "dft", "known_error": "In our tests on 74 crystals, 83 quadrupole couplings of various elements lay typically 10% from the measured ones, and within 25% four times in five, though small ones can be far off."}, "notes": ["The gradients are for atoms at rest. Vzz is the tensor's principal value of largest size. A coupling is the size of eQVzz/h, for the isotope's tabulated quadrupole moment Q (Stone, IAEA, INDC(NDS)-0833, 2021). A site's number counts its element's sites in the structure's order."], "caution": "Some of these results are doubtful; see the notes after them.", "structure": {"cell": {"a": 3.139, "c": 35.344}, "sites": [["Nb", "6c", 0, 0, 0.1311], ["Nb", "6c", 0, 0, 0.2715], ["Ga", "3a", 0, 0, 0], ["C", "6c", 0, 0, 0.4301]], "relaxed_in": "r²SCAN", "starting_structure": "a calculated one from the Alexandria database"}, "values": {"sites": {"Nb1": {"Vzz_1e21_V_per_m2": -2.19, "asymmetry": 0.0, "isotope": "93Nb", "quadrupole_coupling_size_MHz": 16.9, "highest_NQR_line_MHz": 2.82}, "Nb2": {"Vzz_1e21_V_per_m2": 2.63, "asymmetry": 0.0, "isotope": "93Nb", "quadrupole_coupling_size_MHz": 20.3, "highest_NQR_line_MHz": 3.39}, "Ga": {"Vzz_1e21_V_per_m2": -15.8, "asymmetry": 0.0, "Vzz_axis": "along c", "isotope": "69Ga", "quadrupole_coupling_size_MHz": 65.2, "highest_NQR_line_MHz": 32.6}, "C": {"Vzz_1e21_V_per_m2": 0.03}}}, "ground_state": {"method": "r²SCAN", "program": "dft", "energy_above_hull_meV_per_atom": 71, "magnetic_order": "none"}, "notes_on_the_results": {"notes": ["By Löwdin's projections, Ga's p orbital along the axis of Vzz holds 1.00 electrons, and the two across it 0.63 each on average. These counts move charge from anions to cations, so they compare only between sites with like neighbours, and to about 0.03 electron. In our tests such counts followed large changes of a gradient, but not always those of about 10%.", "At Nb1, Nb2 and C, a coarser mesh of k-points may change the gradient by up to a quarter, or by 0.04 × 10²¹ V/m² where it is small.", "At C the asymmetry comes out as 0.00. Only Vzz is given as a value, and it shows only that the gradient is near zero, since in a metal so small a one may be mostly the k-mesh's noise."]}, "run_times": {"this_property": ["r²SCAN single point with electric field gradients (7 atoms, 5,292 k-points): 14 s on 16 vCPUs (AMD EPYC).", "r²SCAN single point with electric field gradients (7 atoms, 2,000 k-points): 22 s on 4 vCPUs (Intel Xeon).", "r²SCAN single point (7 atoms, 1,024 k-points): 13 s on 4 vCPUs (AMD EPYC).", "Together these used 6.1 vCPU-minutes."]}}